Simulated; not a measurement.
{"formula": "YZrSi", "space_group": "P4/nmm", "property": "relaxed structure and formation energy", "method": {"name": "r²SCAN", "program": "dft", "known_error": "On alloys and other crystals with few anions or none in our tests, it missed measured formation enthalpies by 0.05 eV per atom and volumes by 1.5% on average. Its competing phases and elements may have used any of our builds. Put on one zero, their energies agreed within 0.13 meV per atom in nine of ten, but about one magnetic run in fifty ended in another state."}, "notes": ["A learned potential took the relaxation's first steps, and DFT finished it. No distortion of lower symmetry was looked for, except any that an order of spins or orbitals brings, so the crystal may be unstable against one.", "The hull is built from a list of measured and predicted phases of these elements, in the same method. Most of those were relaxed by a learned potential and then loosely by DFT, which in a few left the potential's cell as it was.", "In our tests the cohesive energies of 22 transition metals missed by 0.4 eV per atom on average, and a compound carries its elements' errors in proportion.", "The states at the Fermi level are averaged over about 0.1 eV.", "The formation energy is relative to hcp Y (ferromagnetic in r²SCAN, unlike the real metal; the moments lower that metal by about 40 meV per Y atom), ω-Zr (lower in r²SCAN than its usual form) and diamond Si.", "Our list of phases has no other structure of this formula, so none was compared."], "caution": "Some of these results are doubtful; see the notes after them.", "structure": {"origin_choice": 2, "cell": {"a": 4.183, "c": 7.839}, "sites": [["Y", "2c", 0.25, 0.25, 0.3488], ["Zr", "2a", 0.75, 0.25, 0], ["Si", "2c", 0.25, 0.25, 0.7436]], "relaxed_in": "r²SCAN", "before_relaxation": {"source": "a calculated one from the Alexandria database", "space_group": "P4/nmm", "origin_choice": 2, "cell": {"a": 4.176, "c": 7.846}, "sites": [["Y", "2c", 0.25, 0.25, 0.3498], ["Zr", "2a", 0.75, 0.25, 0], ["Si", "2c", 0.25, 0.25, 0.7422]]}}, "values": {"formation_energy_eV_per_atom": -0.718, "energy_above_hull_meV_per_atom": 44, "cohesive_energy_eV_per_atom": 5.54, "band_gap_eV": 0.0, "states_at_fermi_level_per_eV_per_atom": 0.71, "unenhanced_sommerfeld_coefficient_mJ_per_K2_per_mol_of_atoms": 1.67, "density_g_per_cm3": 5.04, "volume_Å3_per_atom": 22.86, "magnetic_order": "ferrimagnetic", "kind_of_order_is_decided_in_this_method": false, "net_moment_μB_per_formula_unit": 0.0, "dimensions_of_bonding": 3, "is_polar": false, "nearest_neighbours_Å": {"Zr–Si": 2.9, "Y–Si": 3.05}, "neighbours": {"Y": "5 Si (4 at 3.05 and 1 at 3.09 Å), 4 Zr at 3.44 Å and 4 Y at 3.79 Å", "Zr": "4 Si at 2.90 Å, 4 Zr at 2.96 Å and 4 Y at 3.44 Å", "Si": "4 Zr at 2.90 Å and 5 Y (4 at 3.05 and 1 at 3.09 Å)"}, "lowest_mixture_of_other_formulas": [{"formula": "Zr2Si", "space_group": "I4/mcm", "share_of_atoms": 0.5, "formation_energy_eV_per_atom": -0.827, "structure_is_from": "the Materials Project"}, {"formula": "Y5Si3", "space_group": "P6_3/mcm", "share_of_atoms": 0.444, "formation_energy_eV_per_atom": -0.784, "structure_is_from": "the Materials Project"}, {"formula": "Y", "share_of_atoms": 0.056}], "energy_above_that_mixture_meV_per_atom": 44}, "notes_on_the_results": {"notes": ["The relaxed crystal is itself among the listed phases, one built by analogy with a form of YTiSi.", "The magnetic order is undecided, since the lowest states are too close to rank with confidence. DFT often gives a metal weak moments that the real one lacks, so this one's may not be real."]}, "run_times": {"relaxation_and_ground_state": ["The learned potential PET-MAD, first guess at the structure, which DFT may not use (6 atoms): 12 s on 4 vCPUs (AMD EPYC).", "r²SCAN single point, 14 runs: from 7 s (6 atoms, 384 k-points, light settings) to 53 s (12 atoms, 196 k-points, spin-polarised, light settings) on 4 vCPUs (AMD EPYC), summing to 4.4 min.", "r²SCAN single point, 2 runs (12 atoms, spin-polarised, light settings): 13 s (200 k-points) and 26 s (250 k-points) on 16 vCPUs (AMD EPYC).", "r²SCAN relaxation (6 atoms, 294 k-points, spin-polarised, 5 steps): 18 s on 16 vCPUs (AMD EPYC).", "r²SCAN single point with band energies (6 atoms, 648 k-points, bands at 165 k-points, spin-polarised): 12 s on 16 vCPUs (AMD EPYC).", "Together these used 37 vCPU-minutes."]}}